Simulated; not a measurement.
{"formula": "KNaNbOF5", "space_group": "Pna2_1", "property": "electric field gradients and quadrupole couplings", "method": {"name": "r²SCAN", "program": "dft", "known_error": "In our tests on 74 crystals, 83 quadrupole couplings of various elements lay typically 10% from the measured ones, and within 25% four times in five, though small ones can be far off."}, "notes": ["The gradients are for atoms at rest. Vzz is the tensor's principal value of largest size. A coupling is the size of eQVzz/h, for the isotope's tabulated quadrupole moment Q (Stone, IAEA, INDC(NDS)-0833, 2021). A site's number counts its element's sites in the structure's order.", "The remaining notes are on the crystal's structure and ground state.", "In a wide-gap oxide of Ti, V, Nb, Ta, Mo or W, the gap in r²SCAN is typically 0 to 15% below the measured edge of absorption, by our tests."], "structure": {"cell": {"a": 11.837, "b": 5.884, "c": 8.143}, "sites": [["K", "4a", 0.0402, 0.0331, 0], ["Na", "4a", 0.1374, 0.5508, 0.246], ["Nb", "4a", 0.1519, 0.5412, 0.7394], ["O", "4a", 0.2209, 0.902, 0.199], ["F", "4a", 0.003, 0.2842, 0.2762], ["F", "4a", 0.0467, 0.285, 0.705], ["F", "4a", 0.126, 0.647, 0.5152], ["F", "4a", 0.1396, 0.4641, 0.9727], ["F", "4a", 0.2116, 0.837, 0.8019]], "relaxed_in": "r²SCAN", "starting_structure": "a measured one from the Crystallography Open Database"}, "values": {"sites": {"K": {"Vzz_1e21_V_per_m2": -1.5, "asymmetry": 0.75, "isotope": "39K", "quadrupole_coupling_size_MHz": 2.19, "highest_NQR_line_MHz": 1.19}, "Na": {"Vzz_1e21_V_per_m2": -0.6, "asymmetry": 0.6, "Vzz_axis": "towards a neighbouring F", "isotope": "23Na", "quadrupole_coupling_size_MHz": 1.52, "highest_NQR_line_MHz": 0.803}, "Nb": {"Vzz_1e21_V_per_m2": -11.6, "asymmetry": 0.13, "isotope": "93Nb", "quadrupole_coupling_size_MHz": 89.4, "highest_NQR_line_MHz": 14.9}, "O": {"Vzz_1e21_V_per_m2": -4.57, "asymmetry": 0.14, "isotope": "17O", "quadrupole_coupling_size_MHz": 2.83, "highest_NQR_line_MHz": 0.845}, "F1": {"Vzz_1e21_V_per_m2": 3.01, "asymmetry": 0.14}, "F2": {"Vzz_1e21_V_per_m2": 5.15, "asymmetry": 0.39}, "F3": {"Vzz_1e21_V_per_m2": 5.12, "asymmetry": 0.71}, "F4": {"Vzz_1e21_V_per_m2": 5.26, "asymmetry": 0.61}, "F5": {"Vzz_1e21_V_per_m2": 5.2, "asymmetry": 0.53}}}, "ground_state": {"method": "r²SCAN", "program": "dft", "energy_above_hull_meV_per_atom": 4, "magnetic_order": "none"}, "run_times": {"this_property": ["r²SCAN single point with electric field gradients (36 atoms, 80 k-points): 20 s on 16 vCPUs (AMD EPYC)."]}}